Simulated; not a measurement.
{"formula": "Li3PmBi2S6", "space_group": "C2/m", "property": "effective masses", "method": {"name": "r²SCAN without spin–orbit coupling or phonons, as the bare bands' conductivity masses, averaged over each edge's carriers at 300 K", "program": "Our DFT code and BoltzTraP2 26.3.1", "known_error": "Without spin–orbit coupling, masses in compounds of Tl, Pb, Bi, Po or At can be far off, and in our tests on two lead chalcogenides were about four times the measured ones or more."}, "notes": ["A carrier's mass is the harmonic mean over directions.", "The distance to the next band is the least at one k-point, among the states within 0.1 eV of the edge.", "Spin–orbit coupling on its heavy atoms can change the masses markedly.", "Real 4f levels, which are left out, can lie within the gap, and then take the place of a band edge.", "Coordinates of k are in the reciprocal axes of the conventional cell.", "The remaining notes are on the crystal's structure and ground state.", "Pm is calculated as trivalent, with its 4f electrons held in the core, so their moment and levels are left out. Its PAW file is pslibrary's, regenerated with an added f projector that was set by agreement with VASP.", "Without spin–orbit coupling, the gap in r²SCAN of a compound of Pb, Bi or Po can be far wider than the real one, as it is in PbTe and Bi₂Te₃.", "With spin–orbit coupling a gap in r²SCAN is usually too narrow, so it needn't be nearer the real one than the gap without.", "The ground state's values with spin–orbit coupling are our DFT code's without it, plus the changes that VASP finds in r²SCAN, since our DFT code can't add it with our PAW files that hold 4f electrons in the core."], "caution": "The crystal's structure or ground state is in some doubt; see the notes after the results.", "values": {"electron_mass_mₑ": 0.59, "electron_masses_by_direction_mₑ": {"at 3° from a": 0.4, "along b": 0.43, "at 3° from the normal to the ab plane": 4.3}, "electron_density_of_states_mass_mₑ": 1.2, "effective_density_of_conduction_states_at_300_K_per_cm3": 3.1e+19, "conduction_bottom_at": "near k = (0, 0, 0.17)", "distance_to_the_next_conduction_band_eV": 0.53, "hole_mass_mₑ": 0.52, "hole_masses_by_direction_mₑ": {"at 11° from a": 0.26, "at 11° from the normal to the ab plane": 0.92, "along b": 1.2}, "hole_density_of_states_mass_mₑ": 0.71, "effective_density_of_valence_states_at_300_K_per_cm3": 1.5e+19, "valence_top_at": "zone-boundary point k = (0, 1, 0)", "distance_to_the_next_valence_band_eV": 0.7}, "structure": {"cell": {"a": 6.906, "b": 11.996, "c": 6.677, "beta": 109.88}, "sites": [["Li", "2a", 0, 0, 0], ["Li", "4g", 0, 0.3192, 0], ["Pm", "2d", 0, 0.5, 0.5], ["Bi", "4h", 0, 0.1653, 0.5], ["S", "4i", 0.2499, 0, 0.7581], ["S", "8j", 0.2478, 0.1666, 0.241]], "relaxed_in": "r²SCAN", "starting_structure": "a calculated one from the Alexandria database"}, "ground_state": {"method": "r²SCAN", "program": "our DFT code", "energy_above_hull_meV_per_atom": 0, "magnetic_order_without_4f_moments": "none"}, "notes_on_the_results": {"notes": ["The remaining notes are on the crystal's structure and ground state.", "The ground state's band edges weren't searched for again with spin–orbit coupling, so its gap with that may be too wide."]}, "run_times": {"this_property": ["Our DFT code, r²SCAN single point with band energies, 5 runs (12 atoms, 36 k-points): from 6 s (bands at 68 k-points) to 28 s (bands at 260 k-points) on 16 vCPUs (Intel Xeon), summing to 78 s.", "Our DFT code, r²SCAN single point with band energies (12 atoms, 36 k-points, bands at 1 k-point): 7 s on 4 vCPUs (Intel Xeon).", "BoltzTraP2, band interpolation and Boltzmann transport (12 atoms, 4 bands, 582 irreducible k-points): 6 s on 4 vCPUs (AMD EPYC).", "Together these used 22 vCPU-minutes."]}}